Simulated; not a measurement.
{"formula": "SnSO4", "space_group": "Pnma", "property": "large polarons", "method": {"name": "r²SCAN+rVV10, by Fröhlich's model and Feynman's solution of it, from the band masses, the Born charges and the vibrations at Γ, with the response to a field in r²SCAN", "program": "dft", "known_error": "In our tests on six simple semiconductors and halides, the electrons' coupling lay within 20% of the value that follows from measurements in five (listed by Devreese, arXiv:cond-mat/0004497) and was half of it in CuCl (whose measured phonon we took from memory), and holes, edges of d or f bands and compounds of Pb, Bi or Po weren't tested."}, "notes": ["Spin–orbit coupling is left out. Where an edge is made of the levels of Sn, other than s levels, it can change that carrier's mass severalfold, and the other values change with the mass.", "Masses are in electron masses, at the polar phonons' energy from each band edge, and α is the Fröhlich coupling. The model leaves out short-range forces, which can trap a carrier whatever its α.", "Here k is in the reciprocal vectors of the cell that is given.", "The remaining notes are on the crystal's structure and ground state.", "The gap in r²SCAN+rVV10 is typically 20 to 30% too narrow, by our tests."], "values": {"electron_frohlich_coupling": 4.28, "electron_polaron_binding_meV": 186, "electron_polaron_mass_m_e": 2.6, "hole_frohlich_coupling": 5.87, "hole_polaron_binding_meV": null, "hole_polaron_mass_m_e": null, "mean_longitudinal_polar_phonon_meV": 41}, "structure": {"cell": {"a": 8.75, "b": 5.339, "c": 7.093}, "sites": [["Sn", "4c", 0.2153, 0.25, 0.2167], ["S", "4c", 0.0775, 0.25, 0.6767], ["O", "4c", 0.2014, 0.25, 0.5317], ["O", "4c", 0.4244, 0.25, 0.9036], ["O", "8d", 0.1002, 0.0229, 0.7963]], "relaxed_in": "r²SCAN+rVV10", "starting_structure": "a calculated one from the Materials Project"}, "ground_state": {"method": "r²SCAN+rVV10", "program": "dft", "energy_above_hull_meV_per_atom": 54, "magnetic_order": "none"}, "notes_on_the_results": {"notes": ["ε∞ is 3.40 and ε₀ is 14.9, and 1/ε∞ − 1/ε₀, as a mean over directions, is 0.226. The longitudinal polar modes that screen most lie between 13 and 146 meV. One mean stands for them only roughly.", "Electrons, at the zone-boundary point k = (0, 0.5, 0.5): the conductivity mass is 0.88, and α uses ⟨√m⟩² = 0.91, over 2 bands. Summed over the polar modes, α is 4.28, and with a mean phonon of 41 meV the length √(ħ/2mω) is 10.1 Å. The polaron is bound by 186 meV, and its mass is 2.6. The bands' mixing, which is left out, would make the polaron heavier.", "Holes, at a point near k = (0, 0.31, 0): the conductivity mass is 1.6, and α uses ⟨√m⟩² = 1.7. Summed over the polar modes, α is 5.87, and with a mean phonon of 41 meV the length √(ħ/2mω) is 7.4 Å. The polaron is bound by 268 meV, and its mass is 14. By direction and band, the masses run from about 0.96 to 3.5 or more, so one mass stands for them only roughly. The polaron's binding and mass count as no value, since so strongly coupled a carrier may well trap itself and hop, which a large polaron's model doesn't describe. At 0.36 Å⁻¹ from this edge the band is still within 0.04 eV of it, where even the heaviest fitted mass would put it 0.14 eV away. So these carriers are heavier along that way than the model takes them to be, and their values are rough.", "The remaining notes are on the crystal's structure and ground state.", "The crystal's relaxation began in space group P2_1/c with 24 atoms in the primitive cell, and ended within 0.03 Å of the higher symmetry of space group Pnma."]}, "run_times": {"this_property": ["r²SCAN+rVV10 finite-difference Γ-point phonons with their ground state (24 atoms, 36 k-points): 4.1 min on 16 vCPUs (AMD EPYC).", "r²SCAN DFPT permittivity and Born charges with their ground state (24 atoms, 36 k-points, further k-points of its own for the field's response): 22 s on 16 vCPUs (AMD EPYC).", "r²SCAN+rVV10 single point with band energies, 2 runs (24 atoms, 36 k-points): 17 s (bands at 105 k-points) and 19 s (bands at 196 k-points) on 16 vCPUs (AMD EPYC).", "r²SCAN+rVV10 single point with band energies (24 atoms, 36 k-points, bands at 1 k-point): 13 s on 4 vCPUs (AMD EPYC).", "Together these used 82 vCPU-minutes."]}}